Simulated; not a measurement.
{"formula": "Cs2Pb2SeS2", "space_group": "C2/m", "property": "relaxed structure and formation energy", "method": {"name": "r²SCAN+rVV10", "program": "dft"}, "notes": ["A learned potential took the relaxation's first steps, and DFT finished it. No distortion of lower symmetry was looked for, except any that an order of spins or orbitals brings, so the crystal may be unstable against one.", "The values with spin–orbit coupling rest on a further run, with no atom moved. All the others leave it out. In our tests on four compounds of Pb, formation energies lay 0.12 eV per atom below measured enthalpies on average without the coupling, and 0.03 below with it.", "The hull is built from a list of measured and predicted phases of these elements, in the same method. Most of those were relaxed by a learned potential and then loosely by DFT, which in a few left the potential's cell as it was.", "Without spin–orbit coupling, which lowers free atoms of Tl, Pb, Bi and Po, the cohesive energy is too high.", "The formation energy is relative to bcc Cs, fcc Pb, trigonal Se and orthorhombic S₈.", "Our list of phases has no other structure of this formula, so none was compared.", "Without spin–orbit coupling, the gap in r²SCAN+rVV10 of a compound of Pb, Bi or Po can be far wider than the real one, as it is in PbTe and Bi₂Te₃.", "With spin–orbit coupling a gap in r²SCAN+rVV10 is usually too narrow, so it needn't be nearer the real one than the gap without."], "structure": {"cell": {"a": 13.824, "b": 4.107, "c": 10.084, "beta": 121.57}, "sites": [["Cs", "4i", 0.443, 0, 0.6654], ["Pb", "4i", 0.231, 0, 0.1272], ["Se", "2a", 0, 0, 0], ["S", "4i", 0.1912, 0, 0.6684]], "relaxed_in": "r²SCAN+rVV10", "before_relaxation": {"source": "a calculated one from the Alexandria database", "space_group": "C2/m", "cell": {"a": 14.449, "b": 4.2, "c": 10.274, "beta": 122.81}, "sites": [["Cs", "4i", 0.4383, 0, 0.6666], ["Pb", "4i", 0.227, 0, 0.1271], ["Se", "2a", 0, 0, 0], ["S", "4i", 0.1946, 0, 0.6705]]}}, "values": {"formation_energy_eV_per_atom": -0.953, "energy_above_hull_meV_per_atom": 25, "cohesive_energy_eV_per_atom": 3.33, "band_gap_eV": 1.21, "gap_is_direct": true, "least_direct_gap_eV": 1.21, "density_g_per_cm3": 5.61, "volume_Å3_per_atom": 34.84, "magnetic_order": "none", "formation_energy_with_spin_orbit_eV_per_atom": -0.912, "band_gap_with_spin_orbit_eV": 0.98, "least_direct_gap_with_spin_orbit_eV": 0.98, "dimensions_of_bonding": 3, "is_polar": false, "nearest_neighbours_Å": {"Pb–S": 2.7, "Pb–Se": 2.75, "Cs–S": 3.5}, "neighbours": {"Cs": "5 S (1 at 3.50, 2 at 3.53 and 2 at 3.99 Å), 2 Se at 3.67 Å and 1 Pb at 3.85 Å", "Pb": "2 S at 2.70 Å and 1 Se at 2.75 Å [PbS₂Se trigonal pyramid]", "Se": "2 Pb at 2.75 Å (180° apart) and 4 Cs at 3.67 Å", "S": "2 Pb at 2.70 Å (99° apart) and 5 Cs (1 at 3.50, 2 at 3.53 and 2 at 3.99 Å)"}, "shortest_distances_of_other_pairs_Å": {"Pb–Pb": 3.53}, "lowest_mixture_of_other_formulas": [{"formula": "Cs2PbSe2", "space_group": "C2/m", "share_of_atoms": 0.357, "formation_energy_eV_per_atom": -1.11, "structure_is_from": "our own calculations"}, {"formula": "PbS", "space_group": "Fm-3m", "share_of_atoms": 0.333, "formation_energy_eV_per_atom": -0.671}, {"formula": "Cs6Pb2S5", "space_group": "P-1", "share_of_atoms": 0.309, "formation_energy_eV_per_atom": -1.154, "structure_is_by_analogy": true}], "energy_above_that_mixture_meV_per_atom": 25}, "notes_on_the_results": {"notes": ["Through its 1 Se and 2 S, Pb shares corners with 3 Pb (Pb–S/Se–Pb 99 to 180°). That count leaves out Cs.", "No moments survive from a start with parallel spins.", "The band gap is direct, at Γ."], "on_the_method": {"known_error": "On compounds with a large volume per atom in our tests, it missed measured formation enthalpies by 0.06 eV per atom and volumes by 1.7% on average. Its competing phases and elements may have used any of our builds. Put on one zero, their energies agreed within 0.13 meV per atom in nine of ten, but about one magnetic run in fifty ended in another state."}}, "run_times": {"relaxation_and_ground_state": ["The learned potential PET-MAD, first guess at the structure, which DFT may not use (7 atoms): 16 s on 4 vCPUs (AMD EPYC).", "r²SCAN+rVV10 single point, 3 runs (7 atoms): from 11 s (30 k-points) to 33 s (180 k-points) on 4 vCPUs (Intel Xeon), summing to 64 s.", "r²SCAN+rVV10 relaxation (7 atoms, 48 k-points, 8 steps): 34 s on 4 vCPUs (Intel Xeon).", "r²SCAN+rVV10 single point with band energies (7 atoms, 48 k-points, bands at 89 k-points): 4 s on 16 vCPUs (AMD EPYC).", "r²SCAN+rVV10 single point with band energies (7 atoms, 48 k-points, bands at 11 k-points): 16 s on 4 vCPUs (Intel Xeon).", "r²SCAN+rVV10+SOC single point with band energies, 2 runs (7 atoms, 30 k-points): 9 s (bands at 9 k-points) and 17 s (with a search for the band edges over many further k-points) on 16 vCPUs (Intel Xeon).", "Together these used 17 vCPU-minutes."]}}